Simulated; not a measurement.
{"formula": "La2Rh4AsP3", "space_group": "P-4m2", "property": "magnetic ground state among collinear orders", "method": {"name": "r²SCAN", "program": "dft", "known_error": "On metals with no moment on V to Ni or in an f shell in our tests, it told rightly whether a magnet has a net moment or is an antiferromagnet in 4 of 7, gave moments to 7 of 18 that have no magnetic order, and made weak magnets' moments several times too large. Its competing phases and elements may have used any of our builds. Put on one zero, their energies agreed within 0.13 meV per atom in nine of ten, but about one magnetic run in fifty ended in another state."}, "notes": ["The moments are spins alone, and a site's is that within a sphere whose radius is about 0.4 of its atom's shortest bond.", "A label such as Rh1 counts that element's sites, in the structure's order."], "caution": "Some of these results are doubtful; see the notes after them.", "values": {"magnetic_order": "antiferromagnetic", "kind_of_order_is_decided_in_this_method": false, "net_moment_μB_per_formula_unit": 0.0, "site_moments_μB": {"Rh1": [0.31, -0.31], "Rh2": [0.31, -0.31]}, "list_of_orders": [{"order": "the ground state's order (spins opposed in none of the Rh1–Rh2 pairs at 3.00 Å, none of the Rh2–Rh2 pairs at 4.24 Å and all of the Rh1–Rh1 pairs at 9.64 Å)", "energy_meV_per_magnetic_atom": -0.2}, {"order": "parallel spins", "energy_meV_per_magnetic_atom": 0}, {"order": "spins opposed in all of the Rh2–Rh2 pairs at 4.24 Å (0.3 μB on only half of the Rh)", "energy_meV_per_magnetic_atom": 4.1}]}, "structure": {"cell": {"a": 4.245, "c": 9.644}, "sites": [["La", "2g", 0, 0.5, 0.2548], ["Rh", "1a", 0, 0, 0], ["Rh", "1b", 0.5, 0.5, 0], ["Rh", "2g", 0, 0.5, 0.6184], ["As", "1c", 0.5, 0.5, 0.5], ["P", "1d", 0, 0, 0.5], ["P", "2g", 0, 0.5, 0.8675]], "relaxed_in": "r²SCAN", "starting_structure": "a calculated one from the Alexandria database"}, "ground_state": {"method": "r²SCAN", "program": "dft", "energy_above_hull_meV_per_atom": 71}, "notes_on_the_results": {"notes": ["By their coarse meshes of k-points, the list's energies can be several meV off.", "The magnetic order is undecided, since the lowest states are too close to rank with confidence. One of them has a net moment of 0.7 μB per formula unit, and the values are for another. Spins are parallel out to 9.49 Å, and opposed in all of the Rh1–Rh1 pairs at 9.64 Å and in all of the Rh2–Rh2 pairs at 9.64 Å. The spins form alternating (001) layers, 9.6 Å apart. DFT often gives a metal weak moments that the real one lacks, so this one's may not be real.", "This is the lowest state found from ten collinear starts. The list's distances and energies, per magnetic atom, are from rougher runs with fewer k-points, on the structure relaxed from parallel spins. With the full k-points, and relaxed only where that promised a gain, this state lies 0.6 meV per magnetic atom below parallel spins. Relaxing this order promised next to no gain, so its structure is the one to which the parallel start relaxed. The list leaves out further states, from +5.3 up. The atoms that count as magnetic here are half of the Rh.", "The ground state leaves out spin–orbit coupling, which is strong on Rh, and can change or remove the moments, and with them the order and any gap."]}}